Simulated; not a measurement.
{"formula": "MnRhAsO6", "space_group": "P-31c", "property": "plasma frequency and Fermi velocity", "method": {"name": "r²SCAN+U (U = 1.7 eV on Mn)", "program": "The DFT code and BoltzTraP2 26.3.1", "known_error": "In our tests on 28 metals, its plasma frequencies missed the measured ones by 13% in the median and were mostly too high, most of all in the magnets Fe and FeSn, at 1.7 and 2.6 times the measured."}, "notes": ["BoltzTraP2 interpolated the bands from 884 irreducible k-points. The sums over the Fermi surface are at 300 K, without spin–orbit coupling. The plasma frequency is Drude's, unscreened. All electrons are taken to have one mean free path λ, which isn't calculated. Correlations that make electrons heavier are left out.", "These figures depend on the U, and this method can leave a real Mott insulator metallic.", "These are the figures of the magnetic order that is given, and can change much with that order.", "The remaining notes are on the crystal's structure and ground state.", "r²SCAN+U can choose the wrong magnetic order, or give one to a crystal that really has none."], "caution": "The crystal's structure or ground state is in some doubt; see the notes after the results.", "values": {"plasma_frequency_eV": 1.31, "rms_fermi_velocity_1e5_m_per_s": 1.29, "resistivity_times_mean_free_path_1e-16_ohm_m2": 40.7, "lowest_plasma_frequency_eV": 1.3, "highest_plasma_frequency_eV": 1.31, "resistivity_times_mean_free_path_along_best_axis_1e-16_ohm_m2": 40.1, "resistivity_times_mean_free_path_along_worst_axis_1e-16_ohm_m2": 41.9, "spin_polarisation_of_current_percent": 100}, "structure": {"cell": {"a": 4.938, "c": 8.734}, "sites": [["Mn", "2b", 0, 0, 0], ["Rh", "2c", "1/3", "2/3", 0.25], ["As", "2d", "2/3", "1/3", 0.25], ["O", "12i", 0.0186, 0.3624, 0.6328]], "relaxed_in": "r²SCAN+U (U = 1.7 eV on Mn)", "starting_structure": "a calculated one from the Alexandria database"}, "ground_state": {"method": "r²SCAN+U", "program": "dft", "energy_above_hull_meV_per_atom": 93, "magnetic_order": "ferrimagnetic", "kind_of_order_is_decided_in_this_method": false}, "notes_on_the_results": {"notes": ["The plasma frequency is 1.30 eV in the ab plane and 1.31 along c, with a root mean square of 1.31.", "The resistivity times λ is 40.1 × 10⁻¹⁶ Ω m² in the ab plane and 41.9 along c, with a harmonic mean of 40.7.", "The mean plasma frequency is 1.31 eV for the majority spin and 0.00 eV for the minority spin, which add in squares. In these sums the two spins have 0.40 and 0.00 states per eV and atom. With one relaxation time, the current's spin polarisation is 100%, in favour of the majority spin.", "The remaining notes are on the crystal's structure and ground state.", "The crystal comes out as a metal with its U, which suits insulators: a U favours moments, and an order of charges or orbitals that would open a gap can be missed.", "The ground state leaves out spin–orbit coupling, which is strong on Rh, and can change or remove the moments, and with them the order and any gap."]}, "run_times": {"this_property": ["r²SCAN+U single point with band energies, 8 runs (18 atoms, 768 k-points, spin-polarised): from 33 s (bands at 140 k-points) to 67 s (bands at 442 k-points) on 16 vCPUs, summing to 6.3 min.", "BoltzTraP2, band interpolation and Boltzmann transport, 4 runs (18 atoms, 10 bands): from 3 s (72 irreducible k-points) to 7 s (884 irreducible k-points) on 4 vCPUs (Intel Xeon), summing to 18 s.", "Together these used 1.7 vCPU-hours."]}}